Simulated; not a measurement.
{"formula": "BaCu2Se2", "space_group": "Pnma", "property": "point defect", "of": {"defect": "interstitial Se"}, "method": {"name": "r²SCAN supercell at one k-point, searched from several starting structures in PBEsol, corrected for its size, and set against HSE06's band edges", "program": "VASP 6.6.1, with our DFT code for the band edges and the permittivity, and pydefect 0.10.1 for the correction"}, "notes": ["Charges from 0 to −2 were calculated, in a supercell of 60 atoms whose images lie 9.6 Å apart. There, at one mean-value k-point, away from Γ, VASP relaxed nine defect structures with PBEsol, and then, with r²SCAN, the best at each charge that the defect held. A relaxation stops, often at its first step in the second functional, once it is predicted to gain under 4 meV more in the first or 8 meV in the second, and that gain is counted. One that runs out of steps may have up to 50 meV left. The size correction (after Kumagai and Oba) uses a static permittivity of 15.8 to 17.5 by axis.", "Only its likeliest places were calculated, so a lower one may have been missed. Only the nearest neighbours are listed, so longer bonds may be left out.", "The remaining notes are on the crystal's structure and ground state.", "r²SCAN puts Cu's and Ag's filled d levels too high, so such a compound's gap is typically 0.6 to 1.1 eV too narrow, and can close."], "caution": "Some of these results are doubtful; see the notes after them.", "values": {"host_band_gap_eV": 1.69, "stable_charges": [0, -2], "further_charges_may_be_stable": true, "transition_levels": [{"charges": "0/-2", "above_valence_band_eV": 1.56, "below_conduction_band_eV": 0.13}], "formation_energy_with_fermi_level_at_valence_band_top_eV": {"0": 2.1, "-2": 5.21}, "formation_energy_with_fermi_level_in_mid_gap_eV": 2.1, "growth_for_these_energies": {"favours_the_defect": "most", "chemical_potentials_from_elements_at_0_K_eV": {"Se": -0.48}, "in_equilibrium_with": ["elemental Cu", "solid Cu₃Se₂ from the Materials Project"]}}, "structure": {"cell": {"a": 9.576, "b": 4.198, "c": 10.783}, "sites": [["Ba", "4c", 0.2414, 0.25, 0.1772], ["Cu", "4c", 0.0555, 0.25, 0.8885], ["Cu", "4c", 0.0783, 0.25, 0.4572], ["Se", "4c", 0.341, 0.25, 0.4608], ["Se", "4c", 0.4788, 0.25, 0.8309]], "relaxed_in": "r²SCAN", "starting_structure": "a measured one from the Crystallography Open Database"}, "ground_state": {"method": "r²SCAN", "program": "our DFT code", "energy_above_hull_meV_per_atom": 1, "magnetic_order": "none"}, "notes_on_the_results": {"notes": ["Aligned by the mean electrostatic potential, HSE06's valence-band top lies 0.58 eV below r²SCAN's, and its conduction-band bottom 0.12 eV above r²SCAN's, whose gap is 0.98 eV with the supercell's settings. Unless it is said below, a deep level stays put while those edges move, so its depth changes by that edge's shift.", "The level (0/−2) is where those two charges cross, but the charge −1 may be stable between them, since the search for a trapped hole found only one that has at most a quarter of its orbital on any one atom, and whose depth this method can't give. Such a carrier can still be a small polaron that one atom shares with its neighbours. By r²SCAN or r²SCAN+rVV10, with the self-interaction taken out, most that we examined had over two thirds of their orbital on seven atoms. The charge of 0 may not be stable at all, since the state at a charge of −1 may lie lower.", "At a charge of −2, it has 3 Cu at 2.37 to 2.49 Å and 2 Ba at 3.11 to 3.35 Å, and one Cu atom has moved 1.9 Å away from it. At a charge of 0, it has 1 Cu at 2.29 Å, 2 Se at 2.44 to 2.78 Å and 2 Ba at 3.00 to 3.22 Å, and one Cu atom has moved 1.0 Å away from it.", "From its element at 0 K, whatever else that would form, it costs 0.48 eV less.", "No run was made at a positive charge, since the search stops where PBEsol shows no level of the defect's own for more holes, so such a state isn't ruled out.", "These further numbers aren't settled. A state at a charge of −1 isn't counted, since a carrier might trap itself more deeply. If it is counted, then by r²SCAN's own states, at 0, −1 and −2, the metastable (−1/−2) lies 0.35 eV below the conduction-band bottom. At a charge of −1 the search for a trapped hole found one that is bound by 0.98 eV, but only 20% of it lies on its leading atom. The distortion that traps the hole costs 0.33 eV, so that its light would peak at 0.38 eV.", "The remaining notes are on the crystal's structure and ground state.", "An estimate puts this formula's other structure higher. It rests on a stored DFT result in our DFT code's r²SCAN+D3, shifted by a fit to the scale of our DFT code's r²SCAN. Only the shift depends on a structure that a learned potential relaxed."], "on_the_method": {"known_error": "This sort of defect wasn't checked systematically, but donors' levels deeper than 0.1 eV were 0.4 eV from measured ones on average, and anion vacancies' 0.6 eV; formation energies were 0.5 eV off for Schottky and Frenkel pairs, nearly all in halides, and a like calculation of neutral oxygen vacancies was 0.8 eV off."}}, "run_times": {"this_property": ["Our DFT code, r²SCAN single point (20 atoms, 24 k-points): 17 s on 4 vCPUs (AMD EPYC).", "Our DFT code, HSE06 single point (20 atoms, 63 k-points): 2.5 min on 32 vCPUs (AMD EPYC).", "Our DFT code, r²SCAN single point with band energies (20 atoms, 63 k-points, bands at 4 k-points): 33 s on 4 vCPUs (AMD EPYC).", "Our DFT code, r²SCAN DFPT Γ-point phonons, permittivity and Born charges with their ground state (20 atoms, 60 k-points, 220-point k-mesh for the density and further k-points of its own for the field's response): 11 min on 16 vCPUs (AMD EPYC).", "pydefect, finite-size charge corrections, 12 runs: 2 to 6 s each on 4 vCPUs, summing to 36 s.", "Its runs, timed or not, include those on the perfect crystal, and any on an element, but not those behind its hull of competing phases."]}}